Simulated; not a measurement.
{"formula": "K5La4Si4O16F", "space_group": "I-4", "property": "Bader charges", "method": {"name": "r²SCAN, with Bader's analysis of the density", "program": "our DFT code", "known_error": "In our tests on over 100 crystals, our DFT code's and VASP's mean charges of an element differed by 0.01 e in the median, and by about 0.3 e at most, in perchlorates, where our DFT code's match a calculation with all the electrons."}, "notes": ["A Bader charge is not an oxidation state: in a salt it's usually smaller, and in an alloy it also counts how the atoms share the space.", "Our own script averages the atoms' charges, and gives any maximum of the density on a bond between two like atoms of a non-metal or metalloid to those atoms.", "The remaining notes are on the crystal's structure and ground state.", "The gap in r²SCAN is typically 20 to 30% too narrow, by our tests."], "structure": {"cell": {"a": 12.515, "c": 5.537}, "sites": [["K", "2a", 0, 0, 0], ["K", "8g", 0.0928, 0.3971, 0.4996], ["La", "8g", 0.1179, 0.8147, 0.5141], ["Si", "8g", 0.1035, 0.2456, 0.0078], ["O", "8g", 0.0364, 0.2062, 0.245], ["O", "8g", 0.0494, 0.199, 0.7608], ["O", "8g", 0.1149, 0.3758, 0.9963], ["O", "8g", 0.1995, 0.7752, 0.9549], ["F", "2b", 0, 0, 0.5]], "relaxed_in": "r²SCAN", "starting_structure": "a calculated one from the Materials Project"}, "values": {"mean_charges_e": {"K": 0.84, "La": 2.24, "Si": 3.29, "O": -1.59, "F": -0.85}, "mean_basin_volumes_Å3": {"K": 17.8, "La": 18.1, "Si": 2.8, "O": 15.5, "F": 13.3}}, "ground_state": {"method": "r²SCAN", "program": "our DFT code", "energy_above_hull_meV_per_atom": 0, "magnetic_order": "none"}, "run_times": {"this_property": ["Our DFT code, r²SCAN single point with Bader charges (30 atoms, 81 k-points): 21 s on 16 vCPUs (AMD EPYC)."]}}